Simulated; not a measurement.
{"formula": "YCoSn2", "space_group": "Cmcm", "property": "orbital make-up of the electronic states", "method": {"name": "r²SCAN, with Löwdin's projections of the states", "program": "our DFT code", "known_error": "In our tests on 61 crystals, our DFT code and VASP agreed within 0.05 eV on a centre and 1 point on a share nine times in ten, but another choice of orbitals often changes a share by 10 to 60% of itself, and typically moves a centre by 0.1 eV, or by 0.3 for an early metal's d and 0.7 for a metal's p."}, "notes": ["Our DFT code projects the states on free atoms' orbitals, made orthogonal by Löwdin's method, and our own script averages over energy, so counts and shares are approximate.", "A shell's centre is the mean energy of the middle 80% of its filled states, over all its element's atoms, and its marks are the means around their 10% and 90% points. Its count includes its share of the bonds, so a formally empty shell has one too.", "Energies are from the Fermi level, and states are counted down to −12 eV, or −17 for Y 4d, Sn 5s and Sn 5p. A shell may have gaps between its marks, so its centre is a mean and needn't be a level. Weight in a distant band can pull a mark far out, and the centre too.", "Densities of states are of both spins, and are converged to about 5%, except beside narrow peaks and in dips. Those at the Fermi level are averaged over about 0.1 eV, so beside a steep edge they take in its tail.", "The rest of the states lies in shells that aren't named, such as most elements' outer s, or in no orbital, as between the atoms. Most metals' empty p shells aren't projected on, so their neighbours' counts and shares take in part of that weight.", "The d shell of Y is wide enough to take in part of the neighbours' states, so its weight in the filled states and at the Fermi level can be too high.", "These states are calculated without spin–orbit coupling, which would split Sn 5p.", "The remaining notes are on the crystal's structure and ground state.", "r²SCAN puts the magnetic metals Cr, Fe and Co too low in energy beside many of their compounds, so one that has been made can seem unstable, most of all where that element is among its competing phases.", "r²SCAN can give a metal moments that are too large, or that the real one lacks, and can choose the wrong order."], "caution": "The crystal's structure or ground state is in some doubt; see the notes after the results.", "values": {"filled_shells": {"Y 4d": {"electrons_per_atom": 2.2, "centre_eV": -2.63, "lower_mark_eV": -7.5, "upper_mark_eV": -0.5}, "Co 3d": {"electrons_per_atom": 8.0, "centre_eV": -1.72, "lower_mark_eV": -3.1, "upper_mark_eV": -0.7}, "Sn 5s": {"electrons_per_atom": 1.4, "centre_eV": -7.96, "lower_mark_eV": -10.3, "upper_mark_eV": -3.2}, "Sn 5p": {"electrons_per_atom": 2.8, "centre_eV": -3.48, "lower_mark_eV": -7.3, "upper_mark_eV": -1.1}}, "states_at_the_fermi_level_per_eV_per_atom": 0.4, "mean_states_per_eV_per_atom_in_ranges_from_the_fermi_level": {"−1.5 to 0 eV": 0.88, "−0.3 to 0 eV": 0.43, "0 to 0.3 eV": 0.37, "0 to 1.5 eV": 0.6}, "shares_at_the_fermi_level_percent": {"Co 3d": 39, "Y 4d": 28, "Sn 5p": 23, "Sn 5s": 5, "the rest": 5}, "states_at_the_fermi_level_per_eV_per_atom_of_its_element": {"Y 4d": 0.44, "Co 3d": 0.63, "Sn 5s": 0.038, "Sn 5p": 0.19}}, "structure": {"cell": {"a": 4.221, "b": 10.814, "c": 7.262}, "sites": [["Y", "4c", 0, 0.0683, 0.25], ["Co", "4c", 0, 0.7932, 0.25], ["Sn", "8f", 0, 0.356, 0.047]], "relaxed_in": "r²SCAN", "starting_structure": "a calculated one from the Alexandria database"}, "ground_state": {"method": "r²SCAN", "program": "our DFT code", "energy_above_hull_meV_per_atom": 77, "magnetic_order": "antiferromagnetic"}, "notes_on_the_results": {"notes": ["Within 1.5 eV of the Fermi level the density of states, per eV and atom and averaged over about 0.1 eV, is highest (1.50) at −1.45 eV. It stays above half of that from −2.53 to −0.58 eV, which reaches beyond those 1.5 eV. Within 1.5 eV of the Fermi level it is lowest (0.35) at +0.40 eV.", "The remaining notes are on the crystal's structure and ground state.", "Learned potentials relaxed some other structures of this formula and put them higher, and DFT didn't calculate them, so one may still be lower."]}, "run_times": {"this_property": ["Our DFT code, r²SCAN single point with density of states (16 atoms, 175 k-points, 1,170-point k-mesh for the density of states, spin-polarised): 6.0 min on 16 vCPUs (AMD EPYC)."]}}